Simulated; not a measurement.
{"formula": "Zr2MoPt", "space_group": "P4/mmm", "property": "orbital make-up of the electronic states", "method": {"name": "r²SCAN, with Löwdin's projections of the states", "program": "our DFT code", "known_error": "In our tests on 61 crystals, our DFT code and VASP agreed within 0.05 eV on a centre and 1 point on a share nine times in ten, but another choice of orbitals often changes a share by 10 to 60% of itself, and typically moves a centre by 0.1 eV, or by 0.3 for an early metal's d and 0.7 for a metal's p."}, "notes": ["Our DFT code projects the states on free atoms' orbitals, made orthogonal by Löwdin's method, and our own script averages over energy, so counts and shares are approximate.", "A shell's centre is the mean energy of the middle 80% of its filled states, over all its element's atoms, and its marks are the means around their 10% and 90% points. Its count includes its share of the bonds, so a formally empty shell has one too.", "Energies are from the Fermi level, and states are counted down to −12 eV, or −17 for Zr 4d and Mo 4d. A shell may have gaps between its marks, so its centre is a mean and needn't be a level. Weight in a distant band can pull a mark far out, and the centre too.", "Densities of states are of both spins, and are converged to about 5%, except beside narrow peaks and in dips. Those at the Fermi level are averaged over about 0.1 eV, so beside a steep edge they take in its tail.", "The rest of the states lies in shells that aren't named, such as most elements' outer s, or in no orbital, as between the atoms. Most metals' empty p shells aren't projected on, so their neighbours' counts and shares take in part of that weight.", "These states are calculated without spin–orbit coupling, which would split Pt 5d."], "structure": {"cell": {"a": 3.365, "c": 6.525}, "sites": [["Zr", "2g", 0, 0, 0.2443], ["Mo", "1c", 0.5, 0.5, 0], ["Pt", "1d", 0.5, 0.5, 0.5]], "relaxed_in": "r²SCAN", "starting_structure": "a calculated one from the Alexandria database"}, "values": {"filled_shells": {"Zr 4d": {"electrons_per_atom": 3.0, "centre_eV": -2.23, "lower_mark_eV": -4.7, "upper_mark_eV": -0.5}, "Mo 4d": {"electrons_per_atom": 5.4, "centre_eV": -1.51, "lower_mark_eV": -3.3, "upper_mark_eV": -0.4}, "Pt 5d": {"electrons_per_atom": 8.9, "centre_eV": -3.92, "lower_mark_eV": -4.9, "upper_mark_eV": -2.0}}, "states_at_the_fermi_level_per_eV_per_atom": 0.63, "mean_states_per_eV_per_atom_in_ranges_from_the_fermi_level": {"−1.5 to 0 eV": 1.07, "−0.3 to 0 eV": 0.66, "0 to 0.3 eV": 0.51, "0 to 1.5 eV": 0.68}, "shares_at_the_fermi_level_percent": {"Mo 4d": 43, "Zr 4d": 36, "Pt 5d": 6, "the rest": 14}, "states_at_the_fermi_level_per_eV_per_atom_of_its_element": {"Zr 4d": 0.46, "Mo 4d": 1.09, "Pt 5d": 0.15}}, "ground_state": {"method": "r²SCAN", "program": "our DFT code", "energy_above_hull_meV_per_atom": 38, "magnetic_order": "none"}, "notes_on_the_results": {"notes": ["Within 1.5 eV of the Fermi level the density of states, per eV and atom and averaged over about 0.1 eV, is highest (1.44) at the lower end of that range. Within 1.5 eV of the Fermi level it is lowest (0.46) at +0.25 eV."]}, "run_times": {"this_property": ["Our DFT code, r²SCAN single point with density of states (4 atoms, 726 k-points, 4,000-point k-mesh for the density of states): 23 s on 4 vCPUs (AMD EPYC)."]}}